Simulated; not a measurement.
{"material": "amorphous Hf₀.₉Si₀.₁O₁.₇₁N₀.₁₉ on GaN", "family": "amorphous insulators on GaN and silicon carbide", "design": {"channel": "GaN", "host": "Hf", "guest": "Si", "share": 0.1, "nitrogen": 0.1}, "what": "one periodic stack of amorphous Hf₀.₉Si₀.₁O₁.₇₁N₀.₁₉ and GaN(0001), with two interfaces", "formula": "Ga120Hf33H18N128O71Si4", "method": "Quenched from the melt with the learned potential PET-MAD, and partly relaxed in r²SCAN with the channel's inner planes held. The barriers use this stack's line-up, HSE06 edges for the channel, and dielectric-dependent PBE0 edges for the vibrating glass. The channel is two mirrored halves, whose backs are capped with hydrogen and face each other across a gap.", "check_against_measurements": {"summary": "Barriers for holes were compared with 18 photoemission values from three groups, mostly of simple oxides on GaN. A change of insulator within one group's values was 0.63 eV off, against 1.03 eV for predicting no change, but among the metal oxides alone it was hardly better than predicting no change. Barriers for electrons failed the same check (1.6 eV off, no better than no change), and oxynitrides, the interface's own dipole and the other properties are unchecked.", "properties": {"barrier for holes": {"bar": "missed, with an error in a change of 0.63 eV, where 0.5 was allowed and predicting no change gives 1.03", "least_change_taken_as_resolved": "0.65 eV"}}, "failed": {"barrier for electrons": "an error in a change of 1.63 eV, against a bar of 0.50 and 1.60 for predicting no change"}}, "known_limit": "Against 12 measured cases on GaN and SiC, ten of this method's conduction edges were within about 0.8 eV, as often high as low. MgO's was about 3 eV too low, and that of an oxide of Al and Ti 1.5 eV too high. So a change in the barrier for electrons between insulators was no better than predicting none.", "caveats": ["By our own rule, a cell is partly crystallised if its cations' strongest Bragg peak is over half a perfect crystal's. Glassy ones have 0.15 to 0.4 of it, and some lie between.", "The hybrid's gaps of these glasses can miss those of real films by about 2 eV either way. Silica's is 9.9 eV against a measured 8.9 (Afanas'ev and Stesmans, 2000), and MgO's barriers on GaN are 2.3 eV for holes and 0.1 for electrons, against a measured 1.2 and 2.8 (Supardan and colleagues, 2019)."], "against_photoemission": "This very pair wasn't compared. In the check's HfO₂ on GaN, the barrier for holes is 0.31 eV above the median of 2 series of measurements (whose values span 1.3 eV). Nitrogen moves the valence edge, and this design may miss by another amount.", "quench_ps": 13.8, "partly_crystallised": false, "strongest_bragg_peak_of_the_cations": 0.261, "barriers_ev": {"electrons": 1.497, "holes": 0.814}, "r2scan_gap_at_one_k_point_ev": 2.365, "largest_force_left_ev_angstrom": 0.111, "structure_from_learned_potential": {"lattice_angstrom": [[9.567, 5.524, 0.0], [-9.567, 5.524, 0.0], [0.0, 0.0, 45.094]], "sites_fractional": [["Ga", 0.0002, 0.4989, 0.6203], ["Ga", 0.1643, 0.8356, 0.6231], ["Ga", 0.9942, 0.9996, 0.6264], ["Ga", 0.1613, 0.3293, 0.6237], ["Ga", 0.3321, 0.6676, 0.6217], ["Ga", 0.3269, 0.1618, 0.621], ["Ga", 0.4963, 0.5, 0.6203], ["Ga", 0.6654, 0.8303, 0.6242], ["Ga", 0.5017, 0.0049, 0.6228], ["Ga", 0.6718, 0.3371, 0.6227], ["Ga", 0.8352, 0.6662, 0.6205], ["Ga", 0.8297, 0.1696, 0.6186], ["N", 0.1673, 0.6692, 0.6078], ["N", 0.3321, 0.9998, 0.6076], ["N", 0.1605, 0.1632, 0.6092], ["N", 0.3276, 0.4978, 0.6085], ["N", 0.5009, 0.8343, 0.6094], ["N", 0.4975, 0.3315, 0.609], ["N", 0.665, 0.6654, 0.6081], ["N", 0.8294, 0.9978, 0.6094], ["N", 0.6619, 0.1695, 0.6065], ["N", 0.8345, 0.4991, 0.6068], ["N", 0.9994, 0.8389, 0.6086], ["N", 0.0032, 0.3344, 0.6063], ["Ga", 0.1668, 0.6674, 0.5646], ["Ga", 0.3333, 0.9997, 0.5647], ["Ga", 0.1649, 0.1657, 0.5653], ["Ga", 0.3314, 0.4992, 0.5647], ["Ga", 0.5007, 0.834, 0.5653], ["Ga", 0.5, 0.3325, 0.5649], ["Ga", 0.6668, 0.6671, 0.5646], ["Ga", 0.8334, 0.9989, 0.5653], ["Ga", 0.6653, 0.1671, 0.564], ["Ga", 0.8333, 0.4993, 0.5641], ["Ga", 0.0009, 0.8354, 0.5653], ["Ga", 0.0014, 0.334, 0.5639], ["N", 0.0, 0.5, 0.5504], ["N", 0.1667, 0.8333, 0.5504], ["N", 0.0, 0.0, 0.5504], ["N", 0.1667, 0.3333, 0.5504], ["N", 0.3333, 0.6667, 0.5504], ["N", 0.3333, 0.1667, 0.5504], ["N", 0.5, 0.5, 0.5504], ["N", 0.6667, 0.8333, 0.5504], ["N", 0.5, 0.0, 0.5504], ["N", 0.6667, 0.3333, 0.5504], ["N", 0.8333, 0.6667, 0.5504], ["N", 0.8333, 0.1667, 0.5504], ["Ga", 0.0, 0.5, 0.507], ["Ga", 0.1667, 0.8333, 0.507], ["Ga", 0.0, 0.0, 0.507], ["Ga", 0.1667, 0.3333, 0.507], ["Ga", 0.3333, 0.6667, 0.507], ["Ga", 0.3333, 0.1667, 0.507], ["Ga", 0.5, 0.5, 0.507], ["Ga", 0.6667, 0.8333, 0.507], ["Ga", 0.5, 0.0, 0.507], ["Ga", 0.6667, 0.3333, 0.507], ["Ga", 0.8333, 0.6667, 0.507], ["Ga", 0.8333, 0.1667, 0.507], ["N", 0.1667, 0.6667, 0.4928], ["N", 0.3333, 1.0, 0.4928], ["N", 0.1667, 0.1667, 0.4928], ["N", 0.3333, 0.5, 0.4928], ["N", 0.5, 0.8333, 0.4928], ["N", 0.5, 0.3333, 0.4928], ["N", 0.6667, 0.6667, 0.4928], ["N", 0.8333, 1.0, 0.4928], ["N", 0.6667, 0.1667, 0.4928], ["N", 0.8333, 0.5, 0.4928], ["N", 0.0, 0.8333, 0.4928], ["N", 1.0, 0.3333, 0.4928], ["Ga", 0.1667, 0.6667, 0.4494], ["Ga", 0.3333, 1.0, 0.4494], ["Ga", 0.1667, 0.1667, 0.4494], ["Ga", 0.3333, 0.5, 0.4494], ["Ga", 0.5, 0.8333, 0.4494], ["Ga", 0.5, 0.3333, 0.4494], ["Ga", 0.6667, 0.6667, 0.4494], ["Ga", 0.8333, 1.0, 0.4494], ["Ga", 0.6667, 0.1667, 0.4494], ["Ga", 0.8333, 0.5, 0.4494], ["Ga", 0.0, 0.8333, 0.4494], ["Ga", 1.0, 0.3333, 0.4494], ["N", 0.0, 0.5, 0.4352], ["N", 0.1667, 0.8333, 0.4352], ["N", 0.0, 0.0, 0.4352], ["N", 0.1667, 0.3333, 0.4352], ["N", 0.3333, 0.6667, 0.4352], ["N", 0.3333, 0.1667, 0.4352], ["N", 0.5, 0.5, 0.4352], ["N", 0.6667, 0.8333, 0.4352], ["N", 0.5, 0.0, 0.4352], ["N", 0.6667, 0.3333, 0.4352], ["N", 0.8333, 0.6667, 0.4352], ["N", 0.8333, 0.1667, 0.4352], ["Ga", 0.0, 0.5, 0.3918], ["Ga", 0.1667, 0.8333, 0.3918], ["Ga", 0.0, 0.0, 0.3918], ["Ga", 0.1667, 0.3333, 0.3918], ["Ga", 0.3333, 0.6667, 0.3918], ["Ga", 0.3333, 0.1667, 0.3918], ["Ga", 0.5, 0.5, 0.3918], ["Ga", 0.6667, 0.8333, 0.3918], ["Ga", 0.5, 0.0, 0.3918], ["Ga", 0.6667, 0.3333, 0.3918], ["Ga", 0.8333, 0.6667, 0.3918], ["Ga", 0.8333, 0.1667, 0.3918], ["N", 0.1667, 0.6667, 0.3776], ["N", 0.3333, 1.0, 0.3776], ["N", 0.1667, 0.1667, 0.3776], ["N", 0.3333, 0.5, 0.3776], ["N", 0.5, 0.8333, 0.3776], ["N", 0.5, 0.3333, 0.3776], ["N", 0.6667, 0.6667, 0.3776], ["N", 0.8333, 1.0, 0.3776], ["N", 0.6667, 0.1667, 0.3776], ["N", 0.8333, 0.5, 0.3776], ["N", 0.0, 0.8333, 0.3776], ["N", 1.0, 0.3333, 0.3776], ["H", 0.3333, 1.0, 0.355], ["H", 0.1667, 0.1667, 0.355], ["H", 0.3333, 0.5, 0.355], ["H", 0.5, 0.8333, 0.355], ["H", 0.6667, 0.6667, 0.355], ["H", 0.6667, 0.1667, 0.355], ["H", 0.8333, 0.5, 0.355], ["H", 0.0, 0.8333, 0.355], ["H", 1.0, 0.3333, 0.355], ["Ga", 0.9953, 0.4996, 0.0028], ["Ga", 0.1691, 0.8333, 0.001], ["Ga", 0.9998, 0.9992, 0.0028], ["Ga", 0.1618, 0.3334, 0.0011], ["Ga", 0.3281, 0.6647, 0.9949], ["Ga", 0.3294, 0.1653, 0.0006], ["Ga", 0.4939, 0.5006, 0.9991], ["Ga", 0.6622, 0.8307, 0.0016], ["Ga", 0.5003, 0.0037, 0.9969], ["Ga", 0.6667, 0.3393, 0.9973], ["Ga", 0.831, 0.6691, 0.0037], ["Ga", 0.8287, 0.1635, 0.0005], ["N", 0.1669, 0.6656, 0.0139], ["N", 0.3355, 0.0023, 0.014], ["N", 0.1648, 0.1683, 0.0151], ["N", 0.3293, 0.5029, 0.0137], ["N", 0.4945, 0.8334, 0.0121], ["N", 0.4982, 0.3346, 0.0124], ["N", 0.66, 0.6628, 0.0153], ["N", 0.8305, 0.997, 0.015], ["N", 0.6627, 0.1709, 0.0127], ["N", 0.8282, 0.4992, 0.015], ["N", 0.0028, 0.8334, 0.0158], ["N", 0.9943, 0.331, 0.0147], ["Ga", 0.1682, 0.6669, 0.0573], ["Ga", 0.3345, 0.0006, 0.0573], ["Ga", 0.1669, 0.1673, 0.0581], ["Ga", 0.3333, 0.5016, 0.057], ["Ga", 0.4979, 0.833, 0.0564], ["Ga", 0.5006, 0.3341, 0.0567], ["Ga", 0.665, 0.6658, 0.0582], ["Ga", 0.8329, 0.9995, 0.0581], ["Ga", 0.6653, 0.1673, 0.0567], ["Ga", 0.8319, 0.4989, 0.0581], ["Ga", 0.0011, 0.8335, 0.0585], ["Ga", 0.9993, 0.3325, 0.0579], ["N", 0.0, 0.5, 0.0718], ["N", 0.1667, 0.8333, 0.0718], ["N", 0.0, 0.0, 0.0718], ["N", 0.1667, 0.3333, 0.0718], ["N", 0.3333, 0.6667, 0.0718], ["N", 0.3333, 0.1667, 0.0718], ["N", 0.5, 0.5, 0.0718], ["N", 0.6667, 0.8333, 0.0718], ["N", 0.5, 0.0, 0.0718], ["N", 0.6667, 0.3333, 0.0718], ["N", 0.8333, 0.6667, 0.0718], ["N", 0.8333, 0.1667, 0.0718], ["Ga", 0.0, 0.5, 0.1152], ["Ga", 0.1667, 0.8333, 0.1152], ["Ga", 0.0, 0.0, 0.1152], ["Ga", 0.1667, 0.3333, 0.1152], ["Ga", 0.3333, 0.6667, 0.1152], ["Ga", 0.3333, 0.1667, 0.1152], ["Ga", 0.5, 0.5, 0.1152], ["Ga", 0.6667, 0.8333, 0.1152], ["Ga", 0.5, 0.0, 0.1152], ["Ga", 0.6667, 0.3333, 0.1152], ["Ga", 0.8333, 0.6667, 0.1152], ["Ga", 0.8333, 0.1667, 0.1152], ["N", 0.1667, 0.6667, 0.1294], ["N", 0.3333, 1.0, 0.1294], ["N", 0.1667, 0.1667, 0.1294], ["N", 0.3333, 0.5, 0.1294], ["N", 0.5, 0.8333, 0.1294], ["N", 0.5, 0.3333, 0.1294], ["N", 0.6667, 0.6667, 0.1294], ["N", 0.8333, 1.0, 0.1294], ["N", 0.6667, 0.1667, 0.1294], ["N", 0.8333, 0.5, 0.1294], ["N", 0.0, 0.8333, 0.1294], ["N", 1.0, 0.3333, 0.1294], ["Ga", 0.1667, 0.6667, 0.1728], ["Ga", 0.3333, 1.0, 0.1728], ["Ga", 0.1667, 0.1667, 0.1728], ["Ga", 0.3333, 0.5, 0.1728], ["Ga", 0.5, 0.8333, 0.1728], ["Ga", 0.5, 0.3333, 0.1728], ["Ga", 0.6667, 0.6667, 0.1728], ["Ga", 0.8333, 1.0, 0.1728], ["Ga", 0.6667, 0.1667, 0.1728], ["Ga", 0.8333, 0.5, 0.1728], ["Ga", 0.0, 0.8333, 0.1728], ["Ga", 1.0, 0.3333, 0.1728], ["N", 0.0, 0.5, 0.187], ["N", 0.1667, 0.8333, 0.187], ["N", 0.0, 0.0, 0.187], ["N", 0.1667, 0.3333, 0.187], ["N", 0.3333, 0.6667, 0.187], ["N", 0.3333, 0.1667, 0.187], ["N", 0.5, 0.5, 0.187], ["N", 0.6667, 0.8333, 0.187], ["N", 0.5, 0.0, 0.187], ["N", 0.6667, 0.3333, 0.187], ["N", 0.8333, 0.6667, 0.187], ["N", 0.8333, 0.1667, 0.187], ["Ga", 0.0, 0.5, 0.2304], ["Ga", 0.1667, 0.8333, 0.2304], ["Ga", 0.0, 0.0, 0.2304], ["Ga", 0.1667, 0.3333, 0.2304], ["Ga", 0.3333, 0.6667, 0.2304], ["Ga", 0.3333, 0.1667, 0.2304], ["Ga", 0.5, 0.5, 0.2304], ["Ga", 0.6667, 0.8333, 0.2304], ["Ga", 0.5, 0.0, 0.2304], ["Ga", 0.6667, 0.3333, 0.2304], ["Ga", 0.8333, 0.6667, 0.2304], ["Ga", 0.8333, 0.1667, 0.2304], ["N", 0.1667, 0.6667, 0.2446], ["N", 0.3333, 1.0, 0.2446], ["N", 0.1667, 0.1667, 0.2446], ["N", 0.3333, 0.5, 0.2446], ["N", 0.5, 0.8333, 0.2446], ["N", 0.5, 0.3333, 0.2446], ["N", 0.6667, 0.6667, 0.2446], ["N", 0.8333, 1.0, 0.2446], ["N", 0.6667, 0.1667, 0.2446], ["N", 0.8333, 0.5, 0.2446], ["N", 0.0, 0.8333, 0.2446], ["N", 1.0, 0.3333, 0.2446], ["H", 0.3333, 1.0, 0.2672], ["H", 0.1667, 0.1667, 0.2672], ["H", 0.3333, 0.5, 0.2672], ["H", 0.5, 0.8333, 0.2672], ["H", 0.6667, 0.6667, 0.2672], ["H", 0.6667, 0.1667, 0.2672], ["H", 0.8333, 0.5, 0.2672], ["H", 0.0, 0.8333, 0.2672], ["H", 1.0, 0.3333, 0.2672], ["Hf", 0.8345, 0.8559, 0.9365], ["Hf", 0.9669, 0.0194, 0.7732], ["O", 0.6613, 0.8008, 0.961], ["Hf", 0.1758, 0.6763, 0.686], ["O", 0.6612, 0.8037, 0.6661], ["O", 0.6893, 0.3848, 0.9554], ["O", 0.1316, 0.4876, 0.7655], ["O", 0.0042, 0.9779, 0.962], ["O", 0.0238, 0.5028, 0.6612], ["Si", 0.1903, 0.4536, 0.735], ["O", 0.3074, 0.8234, 0.7139], ["N", 0.4244, 0.6666, 0.83], ["O", 0.1081, 0.2917, 0.7233], ["O", 0.5854, 0.8091, 0.7181], ["O", 0.5861, 0.2589, 0.7813], ["O", 0.9319, 0.7107, 0.8575], ["Hf", 0.6946, 0.0684, 0.9254], ["O", 0.5523, 0.7632, 0.78], ["O", 0.0049, 0.0244, 0.7254], ["O", 0.9282, 0.1959, 0.8539], ["Hf", 0.7385, 0.6379, 0.8722], ["O", 0.5508, 0.9435, 0.8198], ["O", 0.6877, 0.7652, 0.8503], ["O", 0.6737, 0.0526, 0.8745], ["Hf", 0.9113, 0.6004, 0.9349], ["O", 0.9964, 0.9733, 0.8163], ["O", 0.5257, 0.4696, 0.7834], ["O", 0.3095, 0.7565, 0.7873], ["O", 0.8617, 0.0198, 0.9114], ["N", 0.2273, 0.4146, 0.905], ["Hf", 0.9444, 0.4835, 0.7501], ["O", 0.7498, 0.4804, 0.7536], ["Hf", 0.1595, 0.9809, 0.9349], ["Si", 0.6309, 0.3484, 0.9213], ["Hf", 0.0444, 0.8534, 0.7256], ["N", 0.3186, 0.6598, 0.9509], ["N", 0.5494, 0.8613, 0.9147], ["O", 0.856, 0.6614, 0.6598], ["O", 0.1909, 0.2784, 0.8565], ["O", 0.0984, 0.4991, 0.7138], ["Hf", 0.3515, 0.9864, 0.689], ["O", 0.5016, 0.0055, 0.9546], ["O", 0.8232, 0.28, 0.7617], ["O", 0.199, 0.8491, 0.96], ["O", 0.7815, 0.6743, 0.8006], ["Si", 0.4495, 0.7909, 0.8041], ["O", 0.6928, 0.6905, 0.9116], ["Hf", 0.0345, 0.2045, 0.8923], ["O", 0.001, 0.6529, 0.7177], ["Si", 0.6223, 0.8751, 0.7517], ["O", 0.8403, 0.6857, 0.9632], ["O", 0.2187, 0.0248, 0.7135], ["O", 0.3179, 0.1662, 0.6641], ["O", 0.8145, 0.1126, 0.7069], ["Hf", 0.312, 0.3193, 0.9333], ["O", 0.3393, 0.6621, 0.6652], ["O", 0.6067, 0.4998, 0.7108], ["Hf", 0.8113, 0.9228, 0.6994], ["Hf", 0.9696, 0.318, 0.6852], ["Hf", 0.7315, 0.454, 0.8015], ["O", 0.3028, 0.1577, 0.9595], ["O", 0.8451, 0.7623, 0.7107], ["Hf", 0.6938, 0.133, 0.7955], ["O", 0.4614, 0.4941, 0.9578], ["O", 0.7622, 0.4873, 0.9026], ["N", 0.1879, 0.8406, 0.6642], ["N", 0.6037, 0.0142, 0.7574], ["O", 0.4863, 0.3396, 0.9131], ["O", 0.0884, 0.6301, 0.9117], ["O", 0.9757, 0.8033, 0.9165], ["O", 0.3506, 0.5452, 0.7247], ["O", 0.1587, 0.7893, 0.8286], ["Hf", 0.1456, 0.6, 0.8086], ["O", 0.8306, 0.2212, 0.6561], ["Hf", 0.9856, 0.7878, 0.8127], ["O", 0.9857, 0.5057, 0.9618], ["O", 0.1319, 0.1991, 0.7807], ["Hf", 0.1469, 0.7522, 0.8735], ["Hf", 0.4897, 0.3328, 0.682], ["O", 0.3575, 0.2978, 0.7183], ["Hf", 0.5863, 0.6283, 0.813], ["N", 0.9354, 0.3107, 0.9068], ["Hf", 0.1638, 0.1703, 0.6983], ["Hf", 0.0679, 0.2252, 0.8203], ["Hf", 0.7951, 0.2546, 0.8706], ["Hf", 0.3564, 0.8436, 0.9291], ["O", 0.4701, 0.4906, 0.6622], ["O", 0.8633, 0.1098, 0.7973], ["O", 0.7993, 0.1309, 0.9615], ["Hf", 0.8035, 0.5568, 0.6951], ["O", 0.6285, 0.4967, 0.8398], ["O", 0.4586, 0.6219, 0.8852], ["O", 0.1619, 0.1401, 0.9117], ["O", 0.0322, 0.8652, 0.7684], ["O", 0.1644, 0.4296, 0.8183], ["O", 0.5093, 0.0329, 0.6627], ["Hf", 0.112, 0.4651, 0.9327], ["Hf", 0.5325, 0.3607, 0.749], ["O", 0.7825, 0.911, 0.7507], ["O", 0.2496, 0.924, 0.9032], ["Hf", 0.4998, 0.6624, 0.9299], ["O", 0.5322, 0.2067, 0.7145], ["N", 0.9548, 0.5654, 0.7937], ["Hf", 0.4796, 0.6429, 0.69], ["O", 0.6459, 0.2194, 0.9077], ["O", 0.8337, 0.3784, 0.7091], ["O", 0.3475, 0.7954, 0.8783], ["O", 0.6719, 0.3853, 0.6632], ["O", 0.7525, 0.3037, 0.8283], ["Hf", 0.6944, 0.1757, 0.7269], ["O", 0.1582, 0.3395, 0.9602], ["Hf", 0.273, 0.4992, 0.8611], ["O", 0.1334, 0.5699, 0.8562], ["O", 0.9801, 0.011, 0.6687], ["O", 0.1346, 0.3016, 0.6655], ["Hf", 0.5424, 0.8331, 0.8678]]}, "structure_after_r2scan": {"lattice_angstrom": [[9.567, 5.524, 0.0], [-9.567, 5.524, 0.0], [0.0, 0.0, 45.094]], "sites_fractional": [["Ga", 0.0031, 0.499, 0.6205], ["Ga", 0.1676, 0.8364, 0.6237], ["Ga", 0.9972, 0.0001, 0.6262], ["Ga", 0.164, 0.3293, 0.6235], ["Ga", 0.3349, 0.6675, 0.6217], ["Ga", 0.3299, 0.1627, 0.6211], ["Ga", 0.4994, 0.5003, 0.6204], ["Ga", 0.6687, 0.8311, 0.6241], ["Ga", 0.5042, 0.0053, 0.6225], ["Ga", 0.6753, 0.3374, 0.6227], ["Ga", 0.8386, 0.6664, 0.6209], ["Ga", 0.8325, 0.1705, 0.6189], ["N", 0.1702, 0.6699, 0.608], ["N", 0.3346, 0.0005, 0.6077], ["N", 0.1634, 0.1635, 0.609], ["N", 0.3306, 0.498, 0.6084], ["N", 0.5035, 0.8345, 0.6094], ["N", 0.5007, 0.3321, 0.609], ["N", 0.6684, 0.6659, 0.6082], ["N", 0.8323, 0.999, 0.6094], ["N", 0.6649, 0.1699, 0.6064], ["N", 0.8375, 0.4995, 0.6068], ["N", 0.0024, 0.8393, 0.6087], ["N", 0.006, 0.3349, 0.6062], ["Ga", 0.1671, 0.6677, 0.5648], ["Ga", 0.3333, 0.9996, 0.5648], ["Ga", 0.1652, 0.1658, 0.5653], ["Ga", 0.3317, 0.4992, 0.5648], ["Ga", 0.5009, 0.834, 0.5653], ["Ga", 0.5003, 0.3326, 0.565], ["Ga", 0.6672, 0.6672, 0.5647], ["Ga", 0.8336, 0.9991, 0.5654], ["Ga", 0.6657, 0.1673, 0.564], ["Ga", 0.8336, 0.4994, 0.5641], ["Ga", 0.0013, 0.8354, 0.5654], ["Ga", 0.0016, 0.3342, 0.564], ["N", 0.0, 0.5, 0.5504], ["N", 0.1667, 0.8333, 0.5504], ["N", 0.0, 0.0, 0.5504], ["N", 0.1667, 0.3333, 0.5504], ["N", 0.3333, 0.6667, 0.5504], ["N", 0.3333, 0.1667, 0.5504], ["N", 0.5, 0.5, 0.5504], ["N", 0.6667, 0.8333, 0.5504], ["N", 0.5, 0.0, 0.5504], ["N", 0.6667, 0.3333, 0.5504], ["N", 0.8333, 0.6667, 0.5504], ["N", 0.8333, 0.1667, 0.5504], ["Ga", 0.0, 0.5, 0.507], ["Ga", 0.1667, 0.8333, 0.507], ["Ga", 0.0, 0.0, 0.507], ["Ga", 0.1667, 0.3333, 0.507], ["Ga", 0.3333, 0.6667, 0.507], ["Ga", 0.3333, 0.1667, 0.507], ["Ga", 0.5, 0.5, 0.507], ["Ga", 0.6667, 0.8333, 0.507], ["Ga", 0.5, 0.0, 0.507], ["Ga", 0.6667, 0.3333, 0.507], ["Ga", 0.8333, 0.6667, 0.507], ["Ga", 0.8333, 0.1667, 0.507], ["N", 0.1667, 0.6667, 0.4928], ["N", 0.3333, 1.0, 0.4928], ["N", 0.1667, 0.1667, 0.4928], ["N", 0.3333, 0.5, 0.4928], ["N", 0.5, 0.8333, 0.4928], ["N", 0.5, 0.3333, 0.4928], ["N", 0.6667, 0.6667, 0.4928], ["N", 0.8333, 1.0, 0.4928], ["N", 0.6667, 0.1667, 0.4928], ["N", 0.8333, 0.5, 0.4928], ["N", 0.0, 0.8333, 0.4928], ["N", 1.0, 0.3333, 0.4928], ["Ga", 0.1667, 0.6667, 0.4494], ["Ga", 0.3333, 1.0, 0.4494], ["Ga", 0.1667, 0.1667, 0.4494], ["Ga", 0.3333, 0.5, 0.4494], ["Ga", 0.5, 0.8333, 0.4494], ["Ga", 0.5, 0.3333, 0.4494], ["Ga", 0.6667, 0.6667, 0.4494], ["Ga", 0.8333, 1.0, 0.4494], ["Ga", 0.6667, 0.1667, 0.4494], ["Ga", 0.8333, 0.5, 0.4494], ["Ga", 0.0, 0.8333, 0.4494], ["Ga", 1.0, 0.3333, 0.4494], ["N", 0.0, 0.5, 0.4352], ["N", 0.1667, 0.8333, 0.4352], ["N", 0.0, 0.0, 0.4352], ["N", 0.1667, 0.3333, 0.4352], ["N", 0.3333, 0.6667, 0.4352], ["N", 0.3333, 0.1667, 0.4352], ["N", 0.5, 0.5, 0.4352], ["N", 0.6667, 0.8333, 0.4352], ["N", 0.5, 0.0, 0.4352], ["N", 0.6667, 0.3333, 0.4352], ["N", 0.8333, 0.6667, 0.4352], ["N", 0.8333, 0.1667, 0.4352], ["Ga", 0.0, 0.5, 0.3918], ["Ga", 0.1667, 0.8333, 0.3918], ["Ga", 0.0, 0.0, 0.3918], ["Ga", 0.1667, 0.3333, 0.3918], ["Ga", 0.3333, 0.6667, 0.3918], ["Ga", 0.3333, 0.1667, 0.3918], ["Ga", 0.5, 0.5, 0.3918], ["Ga", 0.6667, 0.8333, 0.3918], ["Ga", 0.5, 0.0, 0.3918], ["Ga", 0.6667, 0.3333, 0.3918], ["Ga", 0.8333, 0.6667, 0.3918], ["Ga", 0.8333, 0.1667, 0.3918], ["N", 0.1667, 0.6667, 0.3776], ["N", 0.3333, 1.0, 0.3776], ["N", 0.1667, 0.1667, 0.3776], ["N", 0.3333, 0.5, 0.3776], ["N", 0.5, 0.8333, 0.3776], ["N", 0.5, 0.3333, 0.3776], ["N", 0.6667, 0.6667, 0.3776], ["N", 0.8333, 1.0, 0.3776], ["N", 0.6667, 0.1667, 0.3776], ["N", 0.8333, 0.5, 0.3776], ["N", 0.0, 0.8333, 0.3776], ["N", 1.0, 0.3333, 0.3776], ["H", 0.3333, 1.0, 0.355], ["H", 0.1667, 0.1667, 0.355], ["H", 0.3333, 0.5, 0.355], ["H", 0.5, 0.8333, 0.355], ["H", 0.6667, 0.6667, 0.355], ["H", 0.6667, 0.1667, 0.355], ["H", 0.8333, 0.5, 0.355], ["H", 0.0, 0.8333, 0.355], ["H", 1.0, 0.3333, 0.355], ["Ga", 0.9971, 0.4993, 0.0027], ["Ga", 0.1709, 0.833, 0.0008], ["Ga", 0.0011, 0.9985, 0.0025], ["Ga", 0.1636, 0.3331, 0.0009], ["Ga", 0.3299, 0.6645, 0.9945], ["Ga", 0.3308, 0.1647, 0.0004], ["Ga", 0.4952, 0.5, 0.9989], ["Ga", 0.664, 0.8301, 0.0016], ["Ga", 0.5023, 0.0033, 0.9968], ["Ga", 0.6683, 0.3388, 0.9971], ["Ga", 0.8325, 0.6684, 0.0036], ["Ga", 0.8303, 0.1622, 0.0006], ["N", 0.1685, 0.6653, 0.0139], ["N", 0.3374, 0.0021, 0.0139], ["N", 0.1662, 0.1679, 0.0149], ["N", 0.3309, 0.5024, 0.0136], ["N", 0.4962, 0.8333, 0.0122], ["N", 0.4999, 0.3342, 0.0123], ["N", 0.6614, 0.662, 0.0153], ["N", 0.8322, 0.9959, 0.0152], ["N", 0.6646, 0.1707, 0.0127], ["N", 0.8297, 0.4985, 0.015], ["N", 0.0045, 0.833, 0.0158], ["N", 0.9959, 0.3306, 0.0146], ["Ga", 0.1684, 0.667, 0.0572], ["Ga", 0.3347, 0.0005, 0.0572], ["Ga", 0.167, 0.1673, 0.0579], ["Ga", 0.3334, 0.5016, 0.0568], ["Ga", 0.498, 0.833, 0.0562], ["Ga", 0.5007, 0.334, 0.0566], ["Ga", 0.6651, 0.6656, 0.0581], ["Ga", 0.833, 0.9994, 0.058], ["Ga", 0.6653, 0.1672, 0.0565], ["Ga", 0.832, 0.4988, 0.058], ["Ga", 0.0013, 0.8335, 0.0584], ["Ga", 0.9995, 0.3325, 0.0578], ["N", 0.0, 0.5, 0.0718], ["N", 0.1667, 0.8333, 0.0718], ["N", 0.0, 0.0, 0.0718], ["N", 0.1667, 0.3333, 0.0718], ["N", 0.3333, 0.6667, 0.0718], ["N", 0.3333, 0.1667, 0.0718], ["N", 0.5, 0.5, 0.0718], ["N", 0.6667, 0.8333, 0.0718], ["N", 0.5, 0.0, 0.0718], ["N", 0.6667, 0.3333, 0.0718], ["N", 0.8333, 0.6667, 0.0718], ["N", 0.8333, 0.1667, 0.0718], ["Ga", 0.0, 0.5, 0.1152], ["Ga", 0.1667, 0.8333, 0.1152], ["Ga", 0.0, 0.0, 0.1152], ["Ga", 0.1667, 0.3333, 0.1152], ["Ga", 0.3333, 0.6667, 0.1152], ["Ga", 0.3333, 0.1667, 0.1152], ["Ga", 0.5, 0.5, 0.1152], ["Ga", 0.6667, 0.8333, 0.1152], ["Ga", 0.5, 0.0, 0.1152], ["Ga", 0.6667, 0.3333, 0.1152], ["Ga", 0.8333, 0.6667, 0.1152], ["Ga", 0.8333, 0.1667, 0.1152], ["N", 0.1667, 0.6667, 0.1294], ["N", 0.3333, 1.0, 0.1294], ["N", 0.1667, 0.1667, 0.1294], ["N", 0.3333, 0.5, 0.1294], ["N", 0.5, 0.8333, 0.1294], ["N", 0.5, 0.3333, 0.1294], ["N", 0.6667, 0.6667, 0.1294], ["N", 0.8333, 1.0, 0.1294], ["N", 0.6667, 0.1667, 0.1294], ["N", 0.8333, 0.5, 0.1294], ["N", 0.0, 0.8333, 0.1294], ["N", 1.0, 0.3333, 0.1294], ["Ga", 0.1667, 0.6667, 0.1728], ["Ga", 0.3333, 1.0, 0.1728], ["Ga", 0.1667, 0.1667, 0.1728], ["Ga", 0.3333, 0.5, 0.1728], ["Ga", 0.5, 0.8333, 0.1728], ["Ga", 0.5, 0.3333, 0.1728], ["Ga", 0.6667, 0.6667, 0.1728], ["Ga", 0.8333, 1.0, 0.1728], ["Ga", 0.6667, 0.1667, 0.1728], ["Ga", 0.8333, 0.5, 0.1728], ["Ga", 0.0, 0.8333, 0.1728], ["Ga", 1.0, 0.3333, 0.1728], ["N", 0.0, 0.5, 0.187], ["N", 0.1667, 0.8333, 0.187], ["N", 0.0, 0.0, 0.187], ["N", 0.1667, 0.3333, 0.187], ["N", 0.3333, 0.6667, 0.187], ["N", 0.3333, 0.1667, 0.187], ["N", 0.5, 0.5, 0.187], ["N", 0.6667, 0.8333, 0.187], ["N", 0.5, 0.0, 0.187], ["N", 0.6667, 0.3333, 0.187], ["N", 0.8333, 0.6667, 0.187], ["N", 0.8333, 0.1667, 0.187], ["Ga", 0.0, 0.5, 0.2304], ["Ga", 0.1667, 0.8333, 0.2304], ["Ga", 0.0, 0.0, 0.2304], ["Ga", 0.1667, 0.3333, 0.2304], ["Ga", 0.3333, 0.6667, 0.2304], ["Ga", 0.3333, 0.1667, 0.2304], ["Ga", 0.5, 0.5, 0.2304], ["Ga", 0.6667, 0.8333, 0.2304], ["Ga", 0.5, 0.0, 0.2304], ["Ga", 0.6667, 0.3333, 0.2304], ["Ga", 0.8333, 0.6667, 0.2304], ["Ga", 0.8333, 0.1667, 0.2304], ["N", 0.1667, 0.6667, 0.2446], ["N", 0.3333, 1.0, 0.2446], ["N", 0.1667, 0.1667, 0.2446], ["N", 0.3333, 0.5, 0.2446], ["N", 0.5, 0.8333, 0.2446], ["N", 0.5, 0.3333, 0.2446], ["N", 0.6667, 0.6667, 0.2446], ["N", 0.8333, 1.0, 0.2446], ["N", 0.6667, 0.1667, 0.2446], ["N", 0.8333, 0.5, 0.2446], ["N", 0.0, 0.8333, 0.2446], ["N", 1.0, 0.3333, 0.2446], ["H", 0.3333, 1.0, 0.2672], ["H", 0.1667, 0.1667, 0.2672], ["H", 0.3333, 0.5, 0.2672], ["H", 0.5, 0.8333, 0.2672], ["H", 0.6667, 0.6667, 0.2672], ["H", 0.6667, 0.1667, 0.2672], ["H", 0.8333, 0.5, 0.2672], ["H", 0.0, 0.8333, 0.2672], ["H", 1.0, 0.3333, 0.2672], ["Hf", 0.8355, 0.8529, 0.9365], ["Hf", 0.9758, 0.0203, 0.7729], ["O", 0.6636, 0.796, 0.9614], ["Hf", 0.1823, 0.6769, 0.6859], ["O", 0.6671, 0.8048, 0.6657], ["O", 0.6923, 0.3815, 0.955], ["O", 0.1417, 0.489, 0.7655], ["O", 0.0051, 0.9744, 0.962], ["O", 0.0337, 0.5048, 0.661], ["Si", 0.1993, 0.4551, 0.7349], ["O", 0.3204, 0.8229, 0.713], ["N", 0.4322, 0.6679, 0.8297], ["O", 0.1172, 0.2934, 0.723], ["O", 0.5934, 0.8093, 0.7179], ["O", 0.5974, 0.259, 0.7801], ["O", 0.9421, 0.7135, 0.8573], ["Hf", 0.7036, 0.0706, 0.9252], ["O", 0.5636, 0.7652, 0.7798], ["O", 0.0131, 0.0247, 0.7249], ["O", 0.9355, 0.2014, 0.8535], ["Hf", 0.7492, 0.64, 0.8723], ["O", 0.5597, 0.9447, 0.819], ["O", 0.694, 0.7642, 0.8508], ["O", 0.6789, 0.0512, 0.8738], ["Hf", 0.9124, 0.5974, 0.9347], ["O", 0.0072, 0.9748, 0.816], ["O", 0.5398, 0.4693, 0.7842], ["O", 0.3192, 0.7573, 0.7867], ["O", 0.8656, 0.0158, 0.911], ["N", 0.2243, 0.4073, 0.9045], ["Hf", 0.9535, 0.485, 0.7503], ["O", 0.7596, 0.4818, 0.7532], ["Hf", 0.1603, 0.9766, 0.9347], ["Si", 0.6331, 0.3453, 0.9209], ["Hf", 0.0519, 0.8543, 0.7251], ["N", 0.3237, 0.6609, 0.9507], ["N", 0.5579, 0.8613, 0.9148], ["O", 0.868, 0.6617, 0.6598], ["O", 0.1966, 0.2718, 0.8563], ["O", 0.1073, 0.5005, 0.7138], ["Hf", 0.3626, 0.9884, 0.6897], ["O", 0.5065, 0.0062, 0.9547], ["O", 0.8338, 0.2814, 0.7614], ["O", 0.2026, 0.8481, 0.9601], ["O", 0.7923, 0.6776, 0.8007], ["Si", 0.4586, 0.7913, 0.8037], ["O", 0.696, 0.6868, 0.9116], ["Hf", 0.0361, 0.1988, 0.8918], ["O", 0.0107, 0.6548, 0.7174], ["Si", 0.631, 0.8765, 0.7514], ["O", 0.8423, 0.682, 0.9633], ["O", 0.2276, 0.0256, 0.7135], ["O", 0.3243, 0.1692, 0.6639], ["O", 0.8244, 0.1158, 0.7065], ["Hf", 0.3124, 0.3151, 0.933], ["O", 0.3458, 0.6619, 0.6648], ["O", 0.614, 0.4992, 0.7108], ["Hf", 0.8184, 0.9231, 0.6995], ["Hf", 0.9773, 0.319, 0.6851], ["Hf", 0.7392, 0.4546, 0.8013], ["O", 0.303, 0.1552, 0.9596], ["O", 0.8517, 0.7621, 0.7105], ["Hf", 0.7018, 0.1335, 0.7953], ["O", 0.4616, 0.4905, 0.9578], ["O", 0.7636, 0.483, 0.9021], ["N", 0.1967, 0.8439, 0.6647], ["N", 0.613, 0.0162, 0.7568], ["O", 0.4881, 0.3373, 0.9133], ["O", 0.0835, 0.6205, 0.9107], ["O", 0.9758, 0.7995, 0.9167], ["O", 0.3593, 0.5466, 0.7244], ["O", 0.1677, 0.7873, 0.8284], ["Hf", 0.1573, 0.6, 0.8085], ["O", 0.837, 0.2265, 0.656], ["Hf", 0.9973, 0.7891, 0.8122], ["O", 0.9883, 0.5046, 0.9618], ["O", 0.1391, 0.2001, 0.78], ["Hf", 0.1533, 0.7485, 0.8732], ["Hf", 0.4972, 0.3334, 0.682], ["O", 0.3656, 0.2986, 0.7182], ["Hf", 0.5974, 0.6312, 0.8132], ["N", 0.9299, 0.2974, 0.9076], ["Hf", 0.1725, 0.1716, 0.6984], ["Hf", 0.0754, 0.2229, 0.82], ["Hf", 0.797, 0.252, 0.8702], ["Hf", 0.3649, 0.8453, 0.9289], ["O", 0.4775, 0.4921, 0.6621], ["O", 0.871, 0.1087, 0.7971], ["O", 0.8037, 0.1231, 0.9619], ["Hf", 0.8116, 0.5578, 0.6953], ["O", 0.6398, 0.4993, 0.84], ["O", 0.4602, 0.6183, 0.8854], ["O", 0.1647, 0.1357, 0.9114], ["O", 0.0397, 0.865, 0.7679], ["O", 0.1731, 0.4273, 0.8183], ["O", 0.5168, 0.0369, 0.6621], ["Hf", 0.1079, 0.4572, 0.9319], ["Hf", 0.541, 0.3617, 0.749], ["O", 0.7914, 0.9126, 0.7499], ["O", 0.2491, 0.9178, 0.9034], ["Hf", 0.5041, 0.6605, 0.9298], ["O", 0.5396, 0.206, 0.7139], ["N", 0.9638, 0.5648, 0.794], ["Hf", 0.4868, 0.6446, 0.6896], ["O", 0.6463, 0.2157, 0.9073], ["O", 0.8426, 0.3812, 0.7089], ["O", 0.3552, 0.7978, 0.8789], ["O", 0.6786, 0.3865, 0.663], ["O", 0.7577, 0.3023, 0.8277], ["Hf", 0.7045, 0.1785, 0.7266], ["O", 0.1593, 0.3381, 0.96], ["Hf", 0.2793, 0.4929, 0.8609], ["O", 0.1443, 0.569, 0.8561], ["O", 0.985, 0.0107, 0.6683], ["O", 0.1395, 0.3009, 0.6651], ["Hf", 0.5483, 0.8329, 0.8678]]}, "definitions": "The barrier for holes is the channel's valence edge less the insulator's, and that for electrons is the insulator's conduction edge less the channel's. By our own rule, the glass's valence edge passes over one filled level for every 20 anions, which in oxides usually puts it 0.2 to 0.7 eV under the highest, and with nitrogen can put it further. Its conduction edge passes over up to as many empty levels that are spread over fewer than ten atoms.", "run_times": ["r²SCAN and HSE06 on the channel's crystal (4 atoms): 11 s on 16 vCPUs (Intel Xeon).", "melt, quench and vibrations of the glass with PET-MAD, 6 runs (102 atoms): 1,376 to 2,090 s each on 4 vCPUs (AMD EPYC).", "r²SCAN relaxation of the glass in the DFT code, 6 runs (102 atoms): 232 to 1,057 s each on 16 vCPUs (Intel Xeon).", "levels of the glass in the DFT code, once with HSE06 and twice with dielectric-dependent PBE0, 6 runs (102 atoms): 679 to 947 s each on 16 vCPUs (Intel Xeon).", "melt and quench of the insulator on the channel with PET-MAD, 10 runs (284 atoms): 782 to 2,667 s each on 16 vCPUs (AMD EPYC, Intel Xeon).", "r²SCAN relaxation of the stack in the DFT code, 10 runs (374 atoms): 452 to 1,276 s each on 16 vCPUs (Intel Xeon)."]}